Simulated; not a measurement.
{"formula": "Zr2CuZn", "space_group": "P4/mmm", "property": "orbital make-up of the electronic states", "method": {"name": "r²SCAN, with Löwdin's projections of the states", "program": "our DFT code", "known_error": "In our tests on 61 crystals, our DFT code and VASP agreed within 0.05 eV on a centre and 1 point on a share nine times in ten, but another choice of orbitals often changes a share by 10 to 60% of itself, and typically moves a centre by 0.1 eV, or by 0.3 for an early metal's d and 0.7 for a metal's p."}, "notes": ["Our DFT code projects the states on free atoms' orbitals, made orthogonal by Löwdin's method, and our own script averages over energy, so counts and shares are approximate.", "A shell's centre is the mean energy of the middle 80% of its filled states, over all its element's atoms, and its marks are the means around their 10% and 90% points. Its count includes its share of the bonds, so a formally empty shell has one too.", "In our tests against measurement (in arXiv:1505.05245 and arXiv:2007.11150), r²SCAN put the d states of Zn and Cd 1.6 to 3.2 eV too high.", "Energies are from the Fermi level, and states are counted down to −12 eV, or −17 for Zr 4d and Zn 3d. A shell may have gaps between its marks, so its centre is a mean and needn't be a level. Weight in a distant band can pull a mark far out, and the centre too.", "Densities of states are of both spins, and are converged to about 5%, except beside narrow peaks and in dips. Those at the Fermi level are averaged over about 0.1 eV, so beside a steep edge they take in its tail.", "The rest of the states lies in shells that aren't named, such as most elements' outer s, or in no orbital, as between the atoms. Most metals' empty p shells aren't projected on, so their neighbours' counts and shares take in part of that weight."], "structure": {"cell": {"a": 3.255, "c": 6.715}, "sites": [["Zr", "2g", 0, 0, 0.2448], ["Cu", "1c", 0.5, 0.5, 0], ["Zn", "1d", 0.5, 0.5, 0.5]], "relaxed_in": "r²SCAN", "starting_structure": "a calculated one from the Alexandria database"}, "values": {"filled_shells": {"Zr 4d": {"electrons_per_atom": 3.4, "centre_eV": -1.74, "lower_mark_eV": -4.5, "upper_mark_eV": -0.2}, "Cu 3d": {"electrons_per_atom": 9.6, "centre_eV": -3.27, "lower_mark_eV": -3.8, "upper_mark_eV": -2.4}, "Zn 3d": {"electrons_per_atom": 9.9, "centre_eV": -7.24, "lower_mark_eV": -7.4, "upper_mark_eV": -7.1}}, "states_at_the_fermi_level_per_eV_per_atom": 1.07, "mean_states_per_eV_per_atom_in_ranges_from_the_fermi_level": {"−1.5 to 0 eV": 0.84, "−0.3 to 0 eV": 1.06, "0 to 0.3 eV": 0.78, "0 to 1.5 eV": 0.68}, "shares_at_the_fermi_level_percent": {"Zr 4d": 74, "Cu 3d": 7, "the rest": 19}, "states_at_the_fermi_level_per_eV_per_atom_of_its_element": {"Zr 4d": 1.58, "Cu 3d": 0.29, "Zn 3d": 0.012}}, "ground_state": {"method": "r²SCAN", "program": "our DFT code", "energy_above_hull_meV_per_atom": 46, "magnetic_order": "none"}, "notes_on_the_results": {"notes": ["Within 1.5 eV of the Fermi level the density of states, per eV and atom and averaged over about 0.1 eV, is highest (1.44) at −0.30 eV. It stays above half of that from −0.62 to +0.18 eV. Within 1.5 eV of the Fermi level it is lowest (0.21) at +0.35 eV."]}, "run_times": {"this_property": ["Our DFT code, r²SCAN single point with density of states (4 atoms, 726 k-points, 4,000-point k-mesh for the density of states): 19 s on 4 vCPUs (AMD EPYC)."]}}